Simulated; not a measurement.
{"material": "amorphous SiO₂/largely crystalline HfO₂ with an oxide layer of Gd", "family": "dipole layers between amorphous silica and largely crystalline hafnia", "design": {"dopant": "Gd", "codopant": null, "share": 50}, "added_cations_1e14_per_cm2": {"Gd": 7.26}, "method": "Learned potentials made this structure. NEP89 quenched the two films, and PET-MAD relaxed them, and then, with every mass set to 25 u, melted the middle of the stack at 5000 K, held it at 3200 K for 4.5 ps, cooled it to 1400 K in 9 ps and then to 100 K, and relaxed it. r²SCAN in VASP at 420 eV (PAW, Γ point, dipole correction) then relaxed it for up to 12 steps, towards 0.12 eV/Å. Atoms tagged 0 stayed where the potentials put them, and those tagged 2 moved as one body. A threshold shift is the vacuum step of a blank, which is the same stack with a layer of HfO₂, less this stack's. The learned potential is poor for open 4f shells, so it melted Y in place of Gd, and only the DFT relaxation tells the two apart. There Gd is trivalent, with its 4f electrons held in the core, so their levels are left out of the gap. Our DFT code has no PAW file of Eu, Gd or Yb with 4f in the core, so VASP calculated these cells. The undoped ones are our DFT code's.", "check_against_measurements": "This method missed its check: for six elements, differences between mean shifts were 0.32 V off, where 0.25 was allowed and predicting no change gives 0.44. That supports a large change's direction, and not its size. The other quantities are unchecked. Measured with Gd alone, in other stacks: about −0.35 V from a cap of unknown dose, though +0.11 V without the gate's silicon overlayer (Caraveo-Frescas et al., Applied Physics Letters, 2012).", "limits": "There is no silicon channel, gate metal or fixed charge, and the layer was put at the interface by hand. The potentials have no explicit long-range electrostatics. PET-MAD's energies favour large dipoles more than r²SCAN's do, so it probably exaggerates differences between layers. The slab's free faces can set its gap. The melt's height is fixed by an assumed volume for each oxide, which the added thickness mostly repeats.", "note": "This is one small glass. Its step scatters from glass to glass by 0.6 to 1.2 V, depending on the layer, so only the mean of many is a prediction. A state's shares are of its weight inside VASP's PAW spheres, and another division would give other shares.", "zero_of_the_shifts": "The blank only adds HfO₂ to HfO₂, which should shift nothing, yet its vacuum step lies 0.26 ± 0.05 V from that of the stack with no layer, for an unknown cause. So the zero of these shifts is unsure by about that much, and those from the blank were mostly more negative than the measured ones.", "threshold_shift_of_all_cells_V": {"mean": -0.396, "standard_error": 0.07, "cells": 127, "mean_from_the_stack_with_no_layer": -0.132}, "r2SCAN": {"vacuum_step_hafnia_less_silica_eV": -1.653, "slab_gap_eV": 3.974, "highest_filled_state_shares": {"O": 0.96, "Si": 0.01, "Hf": 0.01, "Gd": 0.03}, "lowest_empty_state_shares": {"O": 0.13, "Si": 0.0, "Hf": 0.87, "Gd": 0.0}, "threshold_shift_V": 0.236, "largest_force_left_eV_per_angstrom": 1.076, "dopants": {"Gd": {"effective_coordination_number": 5.44, "oxygen_bond_angstrom": 2.301, "share_of_its_oxygens_on_Si": 0.55, "share_of_its_oxygens_on_Hf": 0.58}}, "Si_O_Si_bridges": 40, "oxygens_on_one_Si": 16, "O_O_bonds": 0}, "structure_from_the_learned_potentials": {"cell_angstrom": [10.5, 10.5, 29.0], "elements": "O O O O O O Si O O O O O Si Si O O Si O O Si O O Si Si O O O Si O Si Si O O O O O Si O O O Si O O Si Si Si O Si Si Si Si Si O O Si Si O O O O O Si O O Si O O O O O O O Hf O Hf Hf O Hf Hf Hf O Hf O O O O O O O Hf Hf O Hf Hf O O O O Hf O O O Hf O O O O Hf O O O O O Hf O O O Hf Hf Hf O Hf O O O Hf Hf O O O O O O O O O O Hf Hf O O O Hf O O Gd O O O Gd O O O Gd O O O Gd O O Gd Gd Gd Gd", "tags": "11011101000011110100001111110101011001101010001011111001111110011000000121112121222212212121211121221121211211122111211112222122112212222121112211111111111111111111", "positions_angstrom": [[9.047, 3.878, 11.209], [3.666, 9.13, 12.936], [5.738, 10.232, 6.147], [4.724, 5.952, 13.324], [2.513, 4.736, 13.164], [4.69, 2.058, 10.01], [6.43, 6.566, 7.375], [7.765, 5.753, 12.757], [1.25, 0.537, 7.26], [0.655, 1.933, 5.14], [3.642, 8.702, 6.585], [6.142, 5.999, 8.897], [5.193, 2.359, 11.511], [4.953, 6.592, 9.894], [10.07, 1.315, 8.919], [1.868, 9.973, 16.259], [0.728, 7.141, 7.776], [2.202, 1.681, 9.383], [9.621, 7.134, 5.229], [8.644, 1.46, 8.114], [10.139, 5.967, 7.533], [3.02, 0.403, 5.467], [3.868, 5.032, 12.281], [8.829, 9.226, 14.795], [2.233, 7.524, 14.522], [9.064, 10.158, 13.485], [10.137, 9.331, 11.196], [9.146, 5.299, 12.111], [0.461, 9.756, 5.034], [2.183, 8.513, 13.246], [0.999, 1.764, 8.296], [3.984, 5.531, 10.737], [2.16, 6.698, 7.124], [0.807, 7.521, 9.387], [6.736, 2.733, 11.534], [4.944, 6.432, 6.661], [1.363, 0.512, 5.643], [7.876, 2.454, 9.167], [8.658, 1.092, 11.278], [7.773, 0.113, 7.888], [3.665, 0.919, 9.476], [8.379, 9.39, 5.718], [3.45, 4.502, 18.25], [7.14, 9.61, 6.775], [4.124, 10.233, 6.524], [3.674, 7.267, 7.296], [7.41, 8.408, 14.623], [10.28, 2.947, 6.124], [0.279, 7.829, 10.914], [9.766, 0.203, 12.094], [4.671, 9.978, 11.955], [8.161, 2.552, 10.784], [3.54, 9.526, 18.125], [0.056, 8.493, 7.18], [9.87, 8.713, 5.728], [1.468, 0.342, 14.939], [0.389, 1.338, 12.394], [6.138, 9.557, 12.323], [4.415, 3.515, 12.253], [1.559, 7.785, 11.946], [8.455, 10.068, 16.206], [9.252, 5.818, 6.177], [8.962, 2.128, 6.662], [5.644, 7.535, 10.922], [10.253, 2.474, 16.298], [9.746, 4.379, 5.533], [3.961, 7.389, 8.891], [6.796, 8.162, 7.438], [7.65, 5.815, 6.582], [4.055, 0.388, 8.018], [0.745, 3.134, 7.44], [3.853, 10.19, 10.536], [5.201, 6.707, 22.436], [8.75, 4.333, 20.068], [5.162, 0.504, 18.546], [8.811, 5.759, 18.483], [5.2, 2.823, 23.909], [6.795, 8.304, 19.89], [3.45, 4.119, 23.539], [2.85, 8.111, 16.497], [1.701, 2.823, 23.911], [6.952, 9.37, 23.536], [10.451, 0.34, 22.15], [6.951, 2.869, 21.954], [0.034, 7.078, 18.283], [5.203, 8.075, 23.907], [5.2, 0.015, 23.961], [1.316, 9.808, 13.716], [3.449, 2.868, 21.954], [1.728, 5.655, 18.592], [3.451, 9.369, 23.536], [6.79, 1.846, 18.238], [6.948, 4.119, 23.539], [10.462, 3.119, 19.814], [5.145, 9.531, 20.071], [1.721, 6.922, 20.274], [3.451, 0.341, 22.147], [5.452, 5.578, 16.542], [8.699, 6.705, 22.437], [10.454, 8.12, 21.95], [7.135, 9.806, 18.551], [8.748, 1.738, 20.054], [10.451, 9.367, 23.538], [1.615, 1.74, 20.259], [3.452, 5.592, 22.15], [0.127, 1.194, 15.318], [5.231, 1.718, 20.312], [1.7, 6.705, 22.434], [3.536, 1.718, 18.318], [5.429, 0.175, 16.503], [6.827, 7.157, 18.25], [8.701, 8.074, 23.908], [8.7, 0.016, 23.966], [7.002, 3.106, 19.84], [1.721, 4.218, 20.08], [8.686, 5.601, 16.467], [10.452, 2.867, 21.957], [8.55, 0.691, 17.934], [0.045, 8.335, 19.834], [3.466, 3.09, 19.818], [10.493, 4.556, 18.288], [5.202, 1.456, 22.436], [3.452, 8.118, 21.952], [1.7, 5.265, 23.962], [5.2, 5.265, 23.963], [5.188, 5.647, 18.539], [1.701, 1.455, 22.438], [8.702, 2.824, 23.912], [4.559, 7.951, 15.743], [5.227, 4.218, 20.025], [8.697, 5.265, 23.965], [6.949, 5.591, 22.149], [8.638, 2.449, 16.457], [6.954, 8.12, 21.951], [1.7, 8.073, 23.906], [6.953, 0.343, 22.149], [1.702, 0.014, 23.964], [3.462, 8.37, 19.861], [10.45, 4.119, 23.541], [9.962, 9.939, 18.784], [5.205, 6.966, 20.275], [0.497, 3.701, 15.588], [8.703, 1.456, 22.44], [10.448, 5.591, 22.151], [1.75, 9.425, 20.031], [0.015, 6.092, 15.264], [3.462, 7.045, 18.308], [10.188, 4.912, 13.323], [4.739, 1.098, 12.5], [6.464, 8.682, 16.512], [8.677, 7.281, 20.19], [1.976, 6.132, 16.514], [5.176, 3.315, 15.191], [6.38, 7.422, 12.87], [2.538, 1.527, 14.605], [0.096, 1.946, 17.862], [9.78, 6.581, 11.273], [7.043, 4.099, 16.139], [9.962, 8.134, 15.072], [7.031, 4.537, 18.302], [3.813, 5.253, 15.222], [1.016, 3.089, 13.424], [4.687, 1.341, 14.822], [1.704, 0.407, 18.448]]}, "structure_after_r2SCAN": {"cell_angstrom": [10.5, 10.5, 29.0], "elements": "O O O O O O Si O O O O O Si Si O O Si O O Si O O Si Si O O O Si O Si Si O O O O O Si O O O Si O O Si Si Si O Si Si Si Si Si O O Si Si O O O O O Si O O Si O O O O O O O Hf O Hf Hf O Hf Hf Hf O Hf O O O O O O O Hf Hf O Hf Hf O O O O Hf O O O Hf O O O O Hf O O O O O Hf O O O Hf Hf Hf O Hf O O O Hf Hf O O O O O O O O O O Hf Hf O O O Hf O O Gd O O O Gd O O O Gd O O O Gd O O Gd Gd Gd Gd", "tags": "11011101000011110100001111110101011001101010001011111001111110011000000121112121222212212121211121221121211211122111211112222122112212222121112211111111111111111111", "positions_angstrom": [[8.958, 4.036, 11.091], [4.059, 8.861, 12.524], [5.738, 10.232, 6.147], [4.966, 5.673, 13.357], [2.417, 5.13, 12.882], [4.618, 2.266, 9.849], [6.43, 6.566, 7.375], [7.965, 5.657, 13.0], [1.25, 0.537, 7.26], [0.655, 1.933, 5.14], [3.642, 8.702, 6.585], [6.142, 5.999, 8.897], [5.083, 2.482, 11.374], [5.055, 6.716, 9.905], [10.064, 1.304, 8.92], [2.643, 9.878, 15.894], [0.728, 7.141, 7.776], [2.19, 1.658, 9.383], [9.621, 7.134, 5.229], [8.644, 1.46, 8.114], [10.139, 5.967, 7.533], [3.02, 0.403, 5.467], [3.915, 5.124, 12.265], [9.497, 9.226, 14.358], [2.729, 7.723, 14.279], [9.452, 10.467, 13.298], [10.104, 9.404, 11.008], [9.261, 5.272, 12.133], [0.461, 9.756, 5.034], [2.498, 8.645, 12.982], [0.999, 1.764, 8.296], [4.188, 5.61, 10.757], [2.16, 6.698, 7.124], [0.81, 7.51, 9.376], [6.608, 2.973, 11.4], [4.944, 6.432, 6.661], [1.363, 0.512, 5.643], [7.854, 2.513, 9.096], [8.609, 1.291, 11.272], [7.773, 0.113, 7.888], [3.69, 0.993, 9.428], [8.379, 9.39, 5.718], [4.34, 4.37, 17.66], [7.14, 9.61, 6.775], [4.124, 10.233, 6.524], [3.674, 7.267, 7.296], [8.054, 8.44, 14.215], [10.28, 2.947, 6.124], [0.28, 7.899, 10.874], [9.885, 0.389, 11.792], [4.955, 9.976, 11.742], [8.078, 2.719, 10.704], [4.45, 9.429, 17.658], [0.056, 8.493, 7.18], [9.87, 8.713, 5.728], [2.371, 0.462, 14.708], [0.565, 1.468, 11.881], [6.396, 9.756, 12.38], [4.094, 3.458, 12.204], [1.593, 7.937, 11.837], [9.36, 9.917, 15.896], [9.252, 5.818, 6.177], [8.962, 2.128, 6.662], [5.788, 7.722, 10.878], [11.096, 2.598, 15.967], [9.746, 4.379, 5.533], [3.961, 7.389, 8.891], [6.796, 8.162, 7.438], [7.65, 5.815, 6.582], [4.055, 0.388, 8.018], [0.745, 3.134, 7.44], [4.086, 10.224, 10.376], [6.116, 6.689, 21.972], [9.632, 4.306, 19.609], [6.085, 0.455, 18.178], [9.684, 5.732, 18.005], [6.115, 2.805, 23.445], [7.692, 8.232, 19.471], [4.366, 4.101, 23.075], [3.737, 8.028, 16.029], [2.616, 2.805, 23.448], [7.867, 9.352, 23.073], [11.366, 0.322, 21.687], [7.866, 2.851, 21.491], [0.99, 7.054, 17.848], [6.118, 8.057, 23.443], [6.116, -0.003, 23.497], [2.047, 10.169, 13.34], [4.364, 2.85, 21.49], [2.622, 5.636, 18.119], [4.366, 9.351, 23.073], [7.734, 1.74, 17.903], [7.864, 4.101, 23.075], [11.356, 3.107, 19.381], [6.04, 9.457, 19.634], [2.658, 6.871, 19.82], [4.366, 0.323, 21.684], [6.207, 5.512, 16.012], [9.614, 6.687, 21.973], [11.369, 8.101, 21.487], [8.095, 9.737, 18.224], [9.68, 1.728, 19.662], [11.366, 9.349, 23.074], [2.537, 1.728, 19.83], [4.367, 5.574, 21.686], [1.007, 1.323, 14.97], [6.124, 1.698, 19.893], [2.616, 6.687, 21.971], [4.471, 1.657, 17.895], [6.441, 0.108, 16.213], [7.696, 7.049, 17.845], [9.616, 8.056, 23.444], [9.616, -0.002, 23.502], [7.923, 3.097, 19.357], [2.662, 4.187, 19.576], [9.619, 5.782, 16.054], [11.367, 2.849, 21.493], [9.446, 0.637, 17.546], [0.966, 8.308, 19.389], [4.367, 3.024, 19.351], [11.383, 4.532, 17.85], [6.117, 1.438, 21.973], [4.367, 8.1, 21.488], [2.616, 5.247, 23.498], [6.116, 5.247, 23.5], [6.134, 5.568, 18.023], [2.616, 1.437, 21.975], [9.617, 2.806, 23.448], [5.401, 8.222, 15.124], [6.115, 4.171, 19.499], [9.612, 5.247, 23.501], [7.864, 5.573, 21.686], [9.487, 2.579, 16.028], [7.87, 8.102, 21.488], [2.616, 8.055, 23.442], [7.868, 0.325, 21.685], [2.617, -0.004, 23.501], [4.367, 8.292, 19.387], [11.365, 4.101, 23.077], [10.868, 9.923, 18.403], [6.1, 6.896, 19.833], [1.452, 3.752, 15.238], [9.618, 1.438, 21.976], [11.364, 5.573, 21.687], [2.68, 9.366, 19.598], [0.984, 6.125, 14.739], [4.424, 6.949, 17.836], [10.349, 4.698, 13.192], [4.868, 1.106, 12.232], [7.347, 8.581, 16.222], [9.591, 7.241, 19.728], [2.895, 6.058, 16.086], [6.194, 3.035, 14.819], [6.463, 7.479, 12.956], [3.544, 1.574, 14.577], [0.94, 1.955, 17.482], [9.85, 6.62, 11.351], [8.039, 4.355, 15.246], [10.668, 8.138, 14.19], [7.946, 4.48, 17.752], [4.504, 4.409, 15.245], [1.463, 3.061, 12.989], [5.794, 1.018, 14.37], [2.606, 0.353, 18.01]]}, "run_times": ["melt and quench of 2 cells with the learned potential PET-MAD, 64 runs (164 atoms): 2,354 to 4,982 s each on 4 vCPUs (AMD EPYC, Intel Xeon).", "r²SCAN relaxation in VASP, 128 runs (164 atoms): 1,077 to 14,718 s each on 16 vCPUs (AMD EPYC, Intel Xeon).", "HSE06 single point in VASP, 4 runs (164 atoms): 1,086 to 1,858 s each on 16 vCPUs (AMD EPYC)."]}